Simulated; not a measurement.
{"formula": "Na6AgBr8", "space_group": "Fm-3m", "property": "magnetic ground state among collinear orders", "method": {"name": "r²SCAN+rVV10", "program": "dft", "known_error": "On oxides and halides that come out as metals without a U in our tests, it told rightly whether a magnet has a net moment or is an antiferromagnet in 25 of 44, and gave moments to 32 of 38 that have no magnetic order. Its competing phases and elements may have used any of our builds. Put on one zero, their energies agreed within 0.13 meV per atom in nine of ten, but about one magnetic run in fifty ended in another state."}, "notes": ["The moments are spins alone, and a site's is that within a sphere whose radius is about 0.4 of its atom's shortest bond.", "A label such as Br2 counts that element's sites, in the structure's order.", "Without a U, r²SCAN+rVV10 can turn an insulating oxide or halide with moments into a metal.", "r²SCAN+rVV10 can give a metal moments that are too large, or that the real one lacks, and can choose the wrong order."], "caution": "Some of these results are doubtful; see the notes after them.", "values": {"magnetic_order": "ferromagnetic", "kind_of_order_is_decided_in_this_method": true, "net_moment_μB_per_formula_unit": 1.0, "magnetisation_T": 0.029, "site_moments_μB": {"Ag": 0.29, "Br2": 0.1}, "spin_polarisation_at_fermi_level_percent": -100, "whole_band_gap_of_the_insulating_spin_eV": 4.13, "list_of_orders": [{"order": "parallel spins", "energy_meV_per_magnetic_atom": 0}, {"order": "spins opposed in 1/4 of the Ag–Ag pairs at 8.27 Å", "energy_meV_per_magnetic_atom": 8.1}, {"order": "spins opposed in half of the Ag–Ag pairs at 8.27 Å", "energy_meV_per_magnetic_atom": 12.7}, {"order": "spins opposed in 2/3 of the Ag–Ag pairs at 8.27 Å", "energy_meV_per_magnetic_atom": 30}]}, "structure": {"cell": {"a": 11.696}, "sites": [["Na", "24d", 0, 0.25, 0.25], ["Ag", "4a", 0, 0, 0], ["Br", "8c", 0.25, 0.25, 0.25], ["Br", "24e", 0.2378, 0, 0]], "relaxed_in": "r²SCAN+rVV10", "starting_structure": "a calculated one from the Alexandria database"}, "ground_state": {"method": "r²SCAN+rVV10", "program": "dft", "energy_above_hull_meV_per_atom": 24}, "notes_on_the_results": {"notes": ["By their coarse meshes of k-points, the list's energies can be several meV off.", "The polarisation is averaged over about 0.1 eV, and is negative since it favours the minority spin.", "This is the lowest state found from nine collinear starts. The list's distances and energies, per Ag, are from rougher runs with fewer k-points, on the structure relaxed from parallel spins. With the full k-points, and relaxed only where that promised a gain, the best other state of short period (spins opposed in half of the pairs at 8.27 Å) lies 11.7 meV per Ag higher. An order that turns over less often, as with two layers up and two down, or unevenly, as with one spin in four, lies closer to parallel spins, at +6.8 meV per Ag with the full k-points, but isn't counted as the best other state. The list leaves out the state without moments, which lies at +60.", "The Ag ions lie on a symmetry axis and, by a rough count from the net moment, may have their d level partly filled. Uniform strains that split it led to no clearly lower state, but no run started from a Jahn–Teller distortion that alternates from ion to ion. So r²SCAN+rVV10 could have missed a gap that needs such a distortion, or an order of the orbitals or charges.", "The ground state's Fermi level lies about 0.2 eV below a gap of about 3.7 eV, with 1 hole between them for every 15 atoms. It is a half-metal, with its gap in the majority spin."]}}